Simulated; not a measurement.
{"formula": "CdS6I2", "space_group": "C2/m", "property": "refractive index and optical absorption", "method": {"name": "r²SCAN+rVV10 by independent particles, moved to HSE06's gap, without excitons, local fields, phonons or spin–orbit coupling", "program": "dft", "known_error": "In our tests on 54 crystals with direct gaps over 1.2 eV, it missed the refractive index measured below the gap by 3% on average, while Abbe numbers were about a quarter too high, and absorption near the edge was often only half the measured."}, "notes": ["Local fields would lower the index and the absorption most for light polarised perpendicular to its layers. In our tests on four layered semiconductors, that index less the one within the layers was 0.2 to 0.6 too high, so a large birefringence may be half the real one, and a small one many times too small or of the wrong sign. If p, d or f levels of I form a band edge, spin–orbit coupling mixes them, which can brighten a weak or forbidden transition, though not one that parity forbids, and can shrink the spread between polarisations.", "The onsets share the error of HSE06's gap. In our tests on 150 semiconductors to which it gave 1 to 4 eV, HSE06 missed the measured gap by 0.3 eV on average, and was up to about 1 eV too narrow in ionic ones.", "Coordinates of k are in the reciprocal axes of the conventional cell.", "The remaining notes are on the crystal's structure and ground state.", "The gap in r²SCAN+rVV10 is typically 20 to 30% too narrow, by our tests."], "structure": {"cell": {"a": 8.888, "b": 13.401, "c": 4.209, "beta": 92.87}, "sites": [["Cd", "2a", 0, 0, 0], ["S", "4i", 0.3068, 0, 0.1443], ["S", "8j", 0.1105, 0.3764, 0.091], ["I", "4h", 0, 0.1533, 0.5]], "relaxed_in": "r²SCAN+rVV10", "starting_structure": "a calculated one from the Open Quantum Materials Database"}, "values": {"refractive_index_at_long_wavelengths": 2.34, "electronic_permittivity": 5.45, "refractive_index_at_589_nm": 2.47, "refractive_index_at_589_nm_by_polarisation": {"nearly perpendicular to the ab plane": 2.28, "at 7° from a": 2.51, "along b": 2.63}, "birefringence_at_long_wavelengths": 0.299, "birefringence_at_589_nm": 0.352, "abbe_number": 12, "onset_of_direct_absorption_at_1_per_μm_eV": 3.23, "onset_above_band_gap_eV": 0.47, "onset_of_direct_absorption_at_10_per_μm_eV": 3.56, "direct_absorption_at_589_nm_per_μm": 0, "efficiency_of_an_ideal_solar_cell_0.5_μm_thick_by_direct_absorption_percent": 2.9}, "ground_state": {"method": "r²SCAN+rVV10", "program": "dft", "energy_above_hull_meV_per_atom": 40, "magnetic_order": "none"}, "notes_on_the_results": {"notes": ["Every transition is moved up by 0.75 eV, which makes the least direct gap 2.80 eV, as in HSE06. The band gap in HSE06 is 2.76 eV, and without phonons nothing is absorbed between the two.", "The transition across r²SCAN+rVV10's least direct gap, at a point near k = (0.32, 0, −0.47), is weak: its Kane energy 2|p|²/m is 0.01 eV, as a mean over polarisations. The first transition at that point whose mean Kane energy is 1 eV or more lies 1.62 eV higher.", "Direct absorption that is under 1 per μm, but can still matter in a thick piece, begins at the least direct gap of 2.80 eV.", "Some polarisation reaches 1 per μm at 3.21 eV, and at 3.47 eV all of them do, a spread of 0.26 eV. The first polarisation lies at 3° from c and the last along a, 86° apart.", "Up to 10 eV, the mean ε₂, smoothed by 0.1 eV, has peaks of 8.7 at 5.2 eV, 3.4 at 6.8 eV and 5.7 at 7.8 eV.", "Sunlight (AM1.5G) offers 3.5 mA/cm² above the band gap of 2.76 eV, of which a film 500 nm thick on a mirror, with no reflection at its front, absorbs 1.3. With only the radiative loss of a perfect absorber with that gap, a film's efficiency would be 2.9%.", "The remaining notes are on the crystal's structure and ground state.", "The crystal's relaxation began in space group P-1 with 9 atoms in the primitive cell, and ended within 0.03 Å of the higher symmetry of space group C2/m."]}, "run_times": {"this_property": ["HSE06 single point with band energies (9 atoms, 48 k-points, bands at 7 k-points): 22 s on 16 vCPUs (Intel Xeon).", "r²SCAN+rVV10 single point with independent-particle optics (9 atoms, 84 k-points, 90 bands, k·p interpolation between the k-points): 71 s on 4 vCPUs (Intel Xeon).", "r²SCAN+rVV10 single point with independent-particle optics (9 atoms, 84 k-points, 1 k-point for the optics, 17 empty bands): 51 s on 4 vCPUs (Intel Xeon).", "Together these used 14 vCPU-minutes."]}}